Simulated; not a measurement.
{"formula": "SiPN3", "space_group": "P2_1", "property": "orbital make-up of the electronic states", "method": {"name": "r²SCAN, with Löwdin's projections of the states", "program": "our DFT code", "known_error": "In our tests on 61 crystals, our DFT code and VASP agreed within 0.05 eV on a centre and 1 point on a share nine times in ten, but another choice of orbitals often changes a share by 10 to 60% of itself, and typically moves a centre by 0.1 eV, or by 0.3 for an early metal's d and 0.7 for a metal's p."}, "notes": ["Our DFT code projects the states on free atoms' orbitals, made orthogonal by Löwdin's method, and our own script averages over energy, so counts and shares are approximate.", "A shell's centre is the mean energy of the middle 80% of its filled states, over all its element's atoms, and its marks are the means around their 10% and 90% points. Its count includes its share of the bonds, so a formally empty shell has one too.", "What a shell has below the lowest energy that is counted, as in the 2s bands of N, O and F, is left out, so its count can be short.", "Energies are from the valence-band top, and states are counted down to −12 eV. A shell may have gaps between its marks, so its centre is a mean and needn't be a level. Weight in a distant band can pull a mark far out, and the centre too.", "The shares of the highest filled and the lowest empty state are means over any states that are degenerate with them. Those within 0.3 eV can differ, since a flatter band nearby can outweigh that state.", "The remaining notes are on the crystal's structure and ground state.", "The gap in r²SCAN is typically 20 to 30% too narrow, by our tests."], "caution": "Some of these results are doubtful; see the notes after them.", "values": {"filled_shells": {"Si 3p": {"electrons_per_atom": 1.2, "centre_eV": -5.8, "lower_mark_eV": -9.1, "upper_mark_eV": -2.2}, "P 3p": {"electrons_per_atom": 1.4, "centre_eV": -6.79, "lower_mark_eV": -9.8, "upper_mark_eV": -2.7}, "N 2p": {"electrons_per_atom": 4.5, "centre_eV": -4.07, "lower_mark_eV": -9.0, "upper_mark_eV": -0.8}}, "shares_within_0.3_eV_of_the_valence_band_top_percent": {"N 2p": 93, "Si 3p": 1, "P 3p": 1, "the rest": 5}, "shares_within_0.3_eV_of_the_conduction_band_bottom_percent": {"P 3p": 27, "Si 3p": 20, "N 2p": 9, "the rest": 44}, "shares_of_the_highest_filled_state_percent": {"N 2p": 94, "P 3p": 1, "the rest": 5}, "shares_of_the_lowest_empty_state_percent": {"P 3p": 25, "Si 3p": 20, "N 2p": 5, "the rest": 49}}, "structure": {"cell": {"a": 5.252, "b": 4.674, "c": 5.253, "beta": 119.66}, "sites": [["Si", "2a", 0.1746, 0, 0.1754], ["P", "2a", 0.4921, 0.4924, 0.1643], ["N", "2a", 0.1667, 0.3537, 0.0698], ["N", "2a", 0.273, 0.9318, 0.5176], ["N", "2a", 0.4145, 0.8385, 0.0685]], "relaxed_in": "r²SCAN", "starting_structure": "a calculated one from the Materials Project"}, "ground_state": {"method": "r²SCAN", "program": "our DFT code", "energy_above_hull_meV_per_atom": 10, "magnetic_order": "none"}, "notes_on_the_results": {"notes": ["The rest of the states lies in shells that aren't named, such as most elements' outer s, or in no orbital, as between the atoms. At the conduction-band bottom it is so large that the named shells are a poor description."]}, "run_times": {"this_property": ["Our DFT code, r²SCAN single point with density of states (10 atoms, 6×6×6 k-mesh, 12×12×12 k-mesh for the density of states): 25 s on 16 vCPUs (AMD EPYC)."]}}